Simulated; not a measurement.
{"series": "elimination from an adsorbed fragment, as the site changes (reaction: SnH₃* + H* → SnH₂* + H₂(g); crystal: Ge; face: (001)-2×1; cover of the other sites: H)", "what_changes": "the site", "about": "These values are gathered from the members' own records, and the series may have further members that aren't given here. A pair of members is compared in the methods that have both. The methods disagree on it if two put it in opposite orders, each by more than any stated margin, and it's otherwise too close to tell if one is within that margin. Signs are counted likewise. A percentage is null where the mean size is within the margin. Agreement between methods doesn't show that they're right.", "quantities": [{"quantity": "the barrier from the lowest earlier minimum on the surface to the saddle, in eV", "methods_and_checks": ["Plane-wave PAW DFT on slabs in the DFT code, with no zero-point terms. A learned potential proposed the structures, r²SCAN+rVV10 converged them, and any other method is a single point on those. This sort of step hasn't been checked against measurements. Where 17 of our saddles' energies from the gas were set against experiments, mostly for small molecules on silicon and metals, r²SCAN+rVV10 was off by 0.38 eV on average (70% of their mean size), and too low in 16. On the same structures the error was 0.30 eV (55%) in rev-vdW-DF2, 0.28 eV (51%) in RPBE. RPBE has no dispersion term, so can put a state that dispersion binds, as it does a large adsorbed molecule, far too high. The methods' agreement is therefore also counted without it. A value “on a cluster” is a hybrid's on the slab, corrected to the named method on a cluster that is cut from it, and so isn't independent of that hybrid's."], "members": [{"member": "at neighbouring atoms of two dimers in one row (Ge–SnH₃ and Ge–H)", "r²SCAN+rVV10": 1.74, "HSE06-D3(BJ)": 1.78, "rev-vdW-DF2": 1.56, "RPBE": 1.59}, {"member": "at the two atoms of one dimer (Ge–SnH₃ and Ge–H)", "note": "Its own record lists a doubt.", "r²SCAN+rVV10": 1.64, "CCSD(T) on a cluster": 1.76, "HSE06-D3(BJ)": 1.61, "rev-vdW-DF2": 1.27, "RPBE": 1.32, "ωB97M-V on a cluster": 1.8}], "agreement": {"margin": 0.03, "all methods but RPBE and CCSD(T) on a cluster and ωB97M-V on a cluster": {"on_each_member's_sign": {"agree": 2, "disagree": 0}, "on_each_pair's_order": {"agree": 1, "disagree": 0}}, "all methods": {"on_each_member's_sign": {"agree": 2, "disagree": 0}, "on_each_pair's_order": {"agree": 1, "disagree": 0}}, "HSE06-D3(BJ) against r²SCAN+rVV10": {"on_each_member's_sign": {"agree": 2, "disagree": 0}, "on_each_pair's_order": {"agree": 1, "disagree": 0}, "mean_difference": 0.005, "mean_absolute_difference_as_percent_of_the_mean_size": 2.1, "mean_absolute_difference_in_changes_between_members_as_percent_of_their_mean_size": 70.0}, "rev-vdW-DF2 against r²SCAN+rVV10": {"on_each_member's_sign": {"agree": 2, "disagree": 0}, "on_each_pair's_order": {"agree": 1, "disagree": 0}, "mean_difference": -0.275, "mean_absolute_difference_as_percent_of_the_mean_size": 16.3, "mean_absolute_difference_in_changes_between_members_as_percent_of_their_mean_size": 190.0}, "RPBE against r²SCAN+rVV10": {"on_each_member's_sign": {"agree": 2, "disagree": 0}, "on_each_pair's_order": {"agree": 1, "disagree": 0}, "mean_difference": -0.235, "mean_absolute_difference_as_percent_of_the_mean_size": 13.9, "mean_absolute_difference_in_changes_between_members_as_percent_of_their_mean_size": 170.0}}}, {"quantity": "the largest rise on the whole way from the reactants to the products, any desorption included, in eV", "methods_and_checks": ["Plane-wave PAW DFT on slabs in the DFT code, with no zero-point terms. A learned potential proposed the structures, r²SCAN+rVV10 converged them, and any other method is a single point on those. This sort of step hasn't been checked against measurements. Where 17 of our saddles' energies from the gas were set against experiments, mostly for small molecules on silicon and metals, r²SCAN+rVV10 was off by 0.38 eV on average (70% of their mean size), and too low in 16. On the same structures the error was 0.30 eV (55%) in rev-vdW-DF2, 0.28 eV (51%) in RPBE. RPBE has no dispersion term, so can put a state that dispersion binds, as it does a large adsorbed molecule, far too high. The methods' agreement is therefore also counted without it. A value “on a cluster” is a hybrid's on the slab, corrected to the named method on a cluster that is cut from it, and so isn't independent of that hybrid's."], "members": [{"member": "at neighbouring atoms of two dimers in one row (Ge–SnH₃ and Ge–H)", "r²SCAN+rVV10": 1.74, "HSE06-D3(BJ)": 1.78, "rev-vdW-DF2": 1.56, "RPBE": 1.59}, {"member": "at the two atoms of one dimer (Ge–SnH₃ and Ge–H)", "note": "Its own record lists a doubt.", "r²SCAN+rVV10": 1.64, "CCSD(T) on a cluster": 1.76, "HSE06-D3(BJ)": 1.61, "rev-vdW-DF2": 1.27, "RPBE": 1.32, "ωB97M-V on a cluster": 1.8}], "agreement": {"margin": 0.03, "all methods but RPBE and CCSD(T) on a cluster and ωB97M-V on a cluster": {"on_each_member's_sign": {"agree": 2, "disagree": 0}, "on_each_pair's_order": {"agree": 1, "disagree": 0}}, "all methods": {"on_each_member's_sign": {"agree": 2, "disagree": 0}, "on_each_pair's_order": {"agree": 1, "disagree": 0}}, "HSE06-D3(BJ) against r²SCAN+rVV10": {"on_each_member's_sign": {"agree": 2, "disagree": 0}, "on_each_pair's_order": {"agree": 1, "disagree": 0}, "mean_difference": 0.005, "mean_absolute_difference_as_percent_of_the_mean_size": 2.1, "mean_absolute_difference_in_changes_between_members_as_percent_of_their_mean_size": 70.0}, "rev-vdW-DF2 against r²SCAN+rVV10": {"on_each_member's_sign": {"agree": 2, "disagree": 0}, "on_each_pair's_order": {"agree": 1, "disagree": 0}, "mean_difference": -0.275, "mean_absolute_difference_as_percent_of_the_mean_size": 16.3, "mean_absolute_difference_in_changes_between_members_as_percent_of_their_mean_size": 190.0}, "RPBE against r²SCAN+rVV10": {"on_each_member's_sign": {"agree": 2, "disagree": 0}, "on_each_pair's_order": {"agree": 1, "disagree": 0}, "mean_difference": -0.235, "mean_absolute_difference_as_percent_of_the_mean_size": 13.9, "mean_absolute_difference_in_changes_between_members_as_percent_of_their_mean_size": 170.0}}}, {"quantity": "the reaction energy, in eV", "methods_and_checks": ["Plane-wave PAW DFT on slabs in the DFT code, with no zero-point terms. A learned potential proposed the structures, r²SCAN+rVV10 converged them, and any other method is a single point on those. This sort of step hasn't been checked against measurements. Where 17 of our saddles' energies from the gas were set against experiments, mostly for small molecules on silicon and metals, r²SCAN+rVV10 was off by 0.38 eV on average (70% of their mean size), and too low in 16. On the same structures the error was 0.30 eV (55%) in rev-vdW-DF2, 0.28 eV (51%) in RPBE. RPBE has no dispersion term, so can put a state that dispersion binds, as it does a large adsorbed molecule, far too high. The methods' agreement is therefore also counted without it. A value “on a cluster” is a hybrid's on the slab, corrected to the named method on a cluster that is cut from it, and so isn't independent of that hybrid's."], "members": [{"member": "at neighbouring atoms of two dimers in one row (Ge–SnH₃ and Ge–H)", "r²SCAN+rVV10": 0.48, "CCSD(T) on a cluster": 0.54, "HSE06-D3(BJ)": 0.54, "rev-vdW-DF2": 0.28, "RPBE": 0.25, "ωB97M-V on a cluster": 0.65}, {"member": "at the two atoms of one dimer (Ge–SnH₃ and Ge–H)", "note": "Its own record lists a doubt.", "r²SCAN+rVV10": 0.81, "HSE06-D3(BJ)": 0.9, "rev-vdW-DF2": 0.68, "RPBE": 0.64}], "agreement": {"margin": 0.03, "all methods but CCSD(T) on a cluster and RPBE and ωB97M-V on a cluster": {"on_each_member's_sign": {"agree": 2, "disagree": 0}, "on_each_pair's_order": {"agree": 1, "disagree": 0}}, "all methods": {"on_each_member's_sign": {"agree": 2, "disagree": 0}, "on_each_pair's_order": {"agree": 1, "disagree": 0}}, "HSE06-D3(BJ) against r²SCAN+rVV10": {"on_each_member's_sign": {"agree": 2, "disagree": 0}, "on_each_pair's_order": {"agree": 1, "disagree": 0}, "mean_difference": 0.075, "mean_absolute_difference_as_percent_of_the_mean_size": 11.6, "mean_absolute_difference_in_changes_between_members_as_percent_of_their_mean_size": 9.1}, "rev-vdW-DF2 against r²SCAN+rVV10": {"on_each_member's_sign": {"agree": 2, "disagree": 0}, "on_each_pair's_order": {"agree": 1, "disagree": 0}, "mean_difference": -0.165, "mean_absolute_difference_as_percent_of_the_mean_size": 25.6, "mean_absolute_difference_in_changes_between_members_as_percent_of_their_mean_size": 21.2}, "RPBE against r²SCAN+rVV10": {"on_each_member's_sign": {"agree": 2, "disagree": 0}, "on_each_pair's_order": {"agree": 1, "disagree": 0}, "mean_difference": -0.2, "mean_absolute_difference_as_percent_of_the_mean_size": 31.0, "mean_absolute_difference_in_changes_between_members_as_percent_of_their_mean_size": 18.2}}}]}